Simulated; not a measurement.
{"material": "amorphous Al₇₇Hf₁₅Zr₈ oxide", "family": "amorphous high-κ oxides", "design": {"base": "Al", "second": "Zr", "second_percent": 8, "third": "Hf", "third_percent": 15, "fourth": null, "fourth_percent": 0, "nitrogen": 0}, "nominal_atomic_percent": {"Al": 29.45, "Hf": 5.74, "O": 61.76, "Zr": 3.06}, "method": "One cell of this glass, which learned potentials quenched from the melt and DFT then relaxed. One cell's values scatter about the glass's. Springs kept the hot anions from pairing. So fast a quench leaves more disorder than a real glass has, and the composition may really crystallise or unmix. VASP then calculated the cells in r²SCAN+rVV10 at one k-point, without spin. A cell counts as relaxed if no force is over 0.15 eV/Å. A learned potential proposes how the ions follow a strain or a field, and directions in which it slides are pinned. That can leave one cell's modulus a fifth too high. The moduli are Voigt's averages, an upper bound. Neighbours are counted within 1.32 times the cation's usual distance to its three nearest anions, and their means are over the cations. The mean bond length averages each kind of bond's median. The formation energy is from the elements' crystals and molecules, whose runs had their own cutoff and k-meshes, with no correction. The electrons' responses are plain r²SCAN's. The spectrum is of independent electrons on a finer mesh, with the empty bands raised by HSE06's shift. Tauc's line is fitted where α is 30,000 to 200,000 per cm, and no gap is given where it ends well below the cells' lowest transitions. The index is at 633 nm, from ε∞ in a finite field, with that spectrum's dispersion.", "check_against_measurements": {"summary": "Against measurements on dense films and bulk glasses of oxides and oxynitrides, this method's mean error, and its root-mean-square error in a change, were: density 1% low and 5% (45 cases); Young's modulus 18% low and 21% (29 cases); index 1% high and 3% (34 cases); dielectric constant κ 3% low and 37% (76 cases); Tauc gap 13% low and 23% (31 cases, and 1 with no value). Over amorphous materials of all sorts, they were 1% high and 2% for 50 bond lengths, and 1% high and 13% for 53 coordination numbers. No formation energy or thermal conductivity was compared.", "properties": {"density": {"bar": "met", "least_change_taken_as_resolved": "12%"}, "Young's modulus": {"bar": "missed, with an error in a change of 21% (23% among films), against a bar of 11% and 64% for predicting no change", "least_change_taken_as_resolved": "26%"}, "refractive index": {"bar": "missed, with an error in a change of 4.1% among films, against a bar of 3.5% and 19% for predicting no change", "least_change_taken_as_resolved": "7%"}, "dielectric constant κ": {"bar": "missed, with an error in a change of 37% (45% among films), against a bar of 15% and 90% for predicting no change", "least_change_taken_as_resolved": "57%"}, "Tauc gap": {"bar": "missed, with an error in a change of 23%, against a bar of 9% and 39% for predicting no change", "least_change_taken_as_resolved": "26%"}, "mean bond length": {"bar": "missed, with an error in a change of 2.7% among films, against a bar of 2% and 22% for predicting no change", "least_change_taken_as_resolved": "4%"}, "mean coordination number": {"bar": "missed, with an error in a change of 13% (15% among films), against a bar of 10% and 69% for predicting no change", "least_change_taken_as_resolved": "17%"}}}, "atoms_in_the_cell": {"Al": 30, "Hf": 6, "O": 63, "Zr": 3}, "density_g_per_cm3": 4.551, "youngs_modulus_gpa": 161.901, "mean_coordination": 4.974, "mean_bond_length_angstrom": 1.89, "formation_energy_ev_per_atom": -3.332, "static_dielectric_constant": 10.969, "refractive_index": 1.799, "tauc_gap_ev": 5.546, "bulk_modulus_gpa": 131.03, "shear_modulus_gpa": 62.555, "electronic_dielectric_constant": 3.171, "hse06_gap_between_levels_at_gamma_ev": 5.392, "failures": [], "structure_from_the_learned_potential": {"cubic_cell_side_angstrom": 10.494, "positions_angstrom": {"Al": [[0.135, 8.685, 5.38], [9.343, 8.056, 9.128], [3.984, 1.881, 8.391], [0.823, 1.791, 4.494], [1.81, 7.878, 0.133], [7.118, 5.966, 8.839], [9.956, 5.683, 5.818], [5.027, 10.209, 7.19], [9.003, 0.035, 3.809], [1.909, 8.411, 7.967], [5.909, 9.045, 4.838], [6.663, 1.634, 5.371], [2.123, 5.406, 6.876], [8.771, 2.529, 9.976], [4.642, 0.654, 3.207], [5.891, 4.15, 10.223], [0.7, 6.615, 2.949], [1.169, 1.089, 9.898], [3.686, 2.716, 5.308], [4.856, 4.385, 7.711], [1.673, 0.644, 6.791], [10.088, 4.969, 8.792], [1.986, 4.519, 4.022], [8.073, 8.099, 6.42], [6.615, 0.901, 9.879], [4.637, 8.831, 9.952], [8.102, 5.331, 1.653], [7.802, 3.628, 6.908], [3.903, 3.233, 2.064], [9.227, 8.032, 1.571]], "Hf": [[6.819, 9.116, 1.47], [2.81, 4.35, 10.035], [0.33, 3.666, 1.461], [1.571, 9.734, 2.38], [9.21, 0.526, 7.374], [6.48, 5.364, 4.643]], "O": [[0.712, 4.597, 10.097], [4.53, 8.836, 5.896], [4.606, 3.376, 9.338], [1.273, 9.343, 6.555], [0.768, 3.232, 3.479], [9.662, 7.372, 6.02], [2.879, 8.311, 1.682], [5.172, 1.997, 2.109], [8.66, 9.309, 2.642], [0.595, 5.687, 4.523], [0.629, 7.944, 9.144], [9.084, 3.551, 8.516], [9.138, 9.732, 5.396], [2.45, 4.231, 5.664], [7.484, 0.607, 1.218], [6.522, 3.458, 5.385], [0.796, 8.279, 3.818], [4.579, 4.56, 1.04], [5.302, 8.865, 8.343], [8.954, 6.315, 8.99], [2.955, 8.686, 9.424], [6.958, 7.649, 5.041], [6.69, 4.297, 8.107], [5.557, 0.987, 8.438], [2.683, 7.087, 7.076], [4.967, 1.445, 4.73], [2.993, 0.417, 2.877], [2.246, 5.742, 2.726], [2.489, 2.128, 9.356], [8.292, 0.988, 9.167], [4.368, 2.847, 6.92], [9.945, 5.462, 2.093], [0.17, 0.535, 3.422], [7.948, 1.902, 6.619], [1.269, 10.209, 0.51], [7.848, 7.057, 2.03], [5.067, 5.469, 6.179], [3.335, 0.384, 7.477], [5.701, 9.673, 3.183], [7.144, 4.416, 2.893], [8.405, 4.957, 5.849], [0.062, 1.398, 6.042], [7.79, 1.345, 3.883], [0.443, 7.742, 1.422], [5.207, 5.994, 8.864], [6.831, 2.636, 10.458], [7.156, 5.323, 0.077], [3.554, 3.553, 3.702], [5.543, 10.164, 0.188], [8.754, 3.456, 1.185], [3.044, 4.749, 8.132], [2.336, 3.216, 1.259], [0.567, 0.572, 8.317], [10.415, 2.089, 0.165], [8.769, 9.07, 7.805], [8.497, 8.618, 0.074], [5.111, 6.265, 3.453], [2.345, 1.531, 5.331], [6.492, 10.333, 5.996], [0.406, 5.268, 7.256], [2.705, 6.284, 0.123], [7.037, 7.107, 7.48], [5.364, 7.766, 0.72]], "Zr": [[4.88, 7.22, 7.168], [4.04, 6.593, 1.841], [7.219, 2.354, 2.157]]}}, "structure_relaxed_by_dft": {"cubic_cell_side_angstrom": 10.488, "positions_angstrom": {"Al": [[0.119, 8.688, 5.356], [9.326, 8.064, 9.126], [3.977, 1.857, 8.377], [0.818, 1.802, 4.487], [1.808, 7.864, 0.116], [7.152, 5.961, 8.841], [9.96, 5.676, 5.81], [5.051, 10.154, 7.232], [8.992, 0.058, 3.801], [1.855, 8.447, 7.94], [5.912, 8.977, 4.878], [6.646, 1.639, 5.362], [2.115, 5.401, 6.843], [8.75, 2.521, 9.968], [4.656, 0.634, 3.198], [5.888, 4.202, 10.173], [0.702, 6.614, 2.939], [1.155, 1.102, 9.865], [3.688, 2.708, 5.28], [4.881, 4.341, 7.672], [1.67, 0.66, 6.777], [10.09, 4.95, 8.773], [1.998, 4.517, 4.001], [8.057, 8.029, 6.444], [6.603, 0.91, 9.915], [4.612, 8.869, 10.017], [8.108, 5.337, 1.668], [7.799, 3.624, 6.896], [3.91, 3.216, 2.037], [9.219, 8.034, 1.572]], "Hf": [[6.818, 9.117, 1.498], [2.828, 4.346, 10.001], [0.338, 3.669, 1.437], [1.567, 9.734, 2.355], [9.189, 0.518, 7.342], [6.469, 5.409, 4.671]], "O": [[0.724, 4.599, 10.072], [4.589, 8.717, 5.996], [4.599, 3.356, 9.32], [1.252, 9.365, 6.516], [0.787, 3.234, 3.453], [9.669, 7.366, 6.022], [2.884, 8.314, 1.638], [5.166, 1.978, 2.093], [8.659, 9.327, 2.629], [0.607, 5.681, 4.516], [0.614, 7.972, 9.142], [9.072, 3.544, 8.507], [9.141, 9.754, 5.384], [2.467, 4.22, 5.649], [7.477, 0.624, 1.209], [6.495, 3.479, 5.395], [0.787, 8.272, 3.793], [4.583, 4.556, 1.027], [5.344, 8.845, 8.43], [8.971, 6.317, 8.95], [2.976, 8.622, 9.368], [7.035, 7.621, 5.0], [6.692, 4.29, 8.099], [5.54, 0.962, 8.47], [2.576, 7.103, 7.041], [4.966, 1.457, 4.707], [3.004, 0.391, 2.872], [2.246, 5.739, 2.705], [2.45, 2.161, 9.279], [8.274, 0.981, 9.153], [4.352, 2.823, 6.905], [9.946, 5.47, 2.077], [0.173, 0.544, 3.409], [7.932, 1.902, 6.603], [1.309, 10.22, 0.478], [7.842, 7.063, 2.046], [5.068, 5.532, 6.233], [3.335, 0.348, 7.471], [5.695, 9.638, 3.225], [7.137, 4.435, 2.91], [8.404, 4.964, 5.858], [0.053, 1.433, 6.04], [7.764, 1.351, 3.87], [0.442, 7.745, 1.403], [5.252, 5.91, 9.005], [6.825, 2.662, 10.449], [7.216, 5.31, 0.081], [3.561, 3.55, 3.674], [5.505, 10.193, 0.262], [8.761, 3.448, 1.201], [3.121, 4.847, 8.097], [2.35, 3.207, 1.223], [0.554, 0.55, 8.299], [10.404, 2.094, 0.152], [8.748, 9.049, 7.79], [8.479, 8.609, 0.073], [5.099, 6.287, 3.467], [2.343, 1.53, 5.319], [6.467, 10.322, 6.0], [0.414, 5.227, 7.24], [2.703, 6.276, 0.107], [6.975, 7.089, 7.49], [5.368, 7.774, 0.739]], "Zr": [[4.727, 7.17, 7.395], [4.046, 6.581, 1.831], [7.207, 2.394, 2.159]]}}, "run_times": ["melt and quench on the learned potential PET-MAD-S 1.6 (with VASP's single points, to correct its pressure), 6 runs (102 atoms): 6,237 to 6,448 s each on 4 vCPUs (AMD EPYC).", "r²SCAN+rVV10 relaxation in VASP, 6 runs (102 atoms): 287 to 379 s each on 16 vCPUs (AMD EPYC).", "r²SCAN response to a field in VASP, 4 runs (102 atoms): 885 to 1,290 s each on 16 vCPUs (AMD EPYC).", "r²SCAN+rVV10 force constants in VASP, 4 runs (102 atoms): 597 to 970 s each on 16 vCPUs (AMD EPYC, Intel Xeon).", "r²SCAN+rVV10 elastic constants in VASP, 6 runs (102 atoms): 370 to 1,185 s each on 16 vCPUs (AMD EPYC).", "HSE06 levels in VASP, 4 runs (102 atoms): 112 to 199 s each on 16 vCPUs (AMD EPYC, Intel Xeon).", "r²SCAN optical spectrum in VASP, 4 runs (102 atoms): 385 to 806 s each on 16 vCPUs (AMD EPYC)."]}